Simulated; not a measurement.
{"formula": "InPO4", "space_group": "Pnma", "property": "dielectric response", "method": {"name": "r²SCAN perturbation theory, at 0 K", "program": "dft", "known_error": "In our tests against measurements, in r²SCAN, electronic permittivities of main-group and closed-shell compounds were typically 4% too high (65 crystals), and static ones under 20 were 4% off (85, mostly measured at room temperature)."}, "notes": ["The indices and the reflectance, at normal incidence, hold well below the gap and above the vibrations, and the polarisability is by Clausius and Mossotti's relation. A single permittivity is a mean over directions, and the single index and the reflectance follow from the mean electronic permittivity. The principal indices are listed lowest first, and the birefringence is their spread.", "Tensors have x along a and y in the plane of a and b, and a Born tensor is that of the atom at its site's listed position, with a row for each direction of the field. An element's sites are numbered in the structure's order.", "The listed frequencies are harmonic, at Γ and transverse, with each degenerate set given once. Stability away from Γ wasn't calculated.", "The remaining notes are on the crystal's structure and ground state.", "A real form can lie above another if it is made at high pressure or temperature. DFT can also misrank two forms, as r²SCAN puts rutile above anatase, and hcp Co above bcc.", "The gap in r²SCAN is typically 20 to 30% too narrow, by our tests."], "structure": {"cell": {"a": 8.926, "b": 6.923, "c": 4.829}, "sites": [["In", "4a", 0, 0, 0], ["P", "4c", 0.1774, 0.25, 0.4822], ["O", "4c", 0.1219, 0.25, 0.7877], ["O", "4c", 0.3527, 0.25, 0.4611], ["O", "8d", 0.1256, 0.0639, 0.3459]], "relaxed_in": "r²SCAN", "starting_structure": "a calculated one from the Materials Project"}, "values": {"static_permittivity": 8.87, "electronic_permittivity": 3.02, "ionic_permittivity": 5.86, "refractive_index": 1.74, "principal_refractive_indices": [1.73, 1.734, 1.747], "birefringence": 0.017, "reflectance_below_the_gap": 0.073, "electronic_polarisability_Å3_per_formula_unit": 7.16, "static_permittivity_tensor": [[9.46, 0, 0], [0, 9.3, 0], [0, 0, 7.87]], "electronic_permittivity_tensor": [[2.99, 0, 0], [0, 3.05, 0], [0, 0, 3.01]], "born_charges_e": [{"site": "In", "mean": 3.47, "tensor": [[3.33, -0.2, 0.24], [0.18, 3.69, 0.16], [0, -0.3, 3.39]]}, {"site": "P", "mean": 3.74, "tensor": [[3.99, 0, -0.31], [0, 3.34, 0], [0.14, 0, 3.88]]}, {"site": "O1", "mean": -1.88, "tensor": [[-1.44, 0, 0.77], [0, -1.6, 0], [0.76, 0, -2.6]]}, {"site": "O2", "mean": -1.92, "tensor": [[-3.03, 0, 0.13], [0, -1.69, 0], [-0.15, 0, -1.04]]}, {"site": "O3", "mean": -1.7, "tensor": [[-1.42, -0.43, -0.41], [-0.39, -1.87, -0.6], [-0.46, -0.7, -1.82]]}], "infrared_active_frequencies_cm-1": [62, 68, 121, 130, 141, 168, 172, 195, 224, 228, 237, 252, 304, 333, 381, 451, 455, 486, 530, 531, 541, 559, 649, 930, 932, 953, 985, 1054, 1072, 1112], "permittivity_that_each_adds": [0.06, 0.3, 0.33, 0.64, 1.13, 0.16, 0.65, 0.11, 0.02, 0.54, 0.28, 0.06, 0.23, 0.06, 0.2, 0.05, 0.03, 0.01, 0.1, 0.03, 0.03, 0.0, 0.13, 0.09, 0.26, 0.0, 0.06, 0.12, 0.04, 0.14], "other_optical_frequencies_cm-1": [66, 82, 121, 132, 158, 171, 173, 177, 218, 224, 242, 250, 256, 266, 300, 327, 369, 385, 410, 442, 484, 490, 498, 523, 531, 539, 555, 643, 667, 671, 917, 931, 951, 1011, 1036, 1123, 1127, 1133, 1152], "highest_polar_longitudinal_frequency_cm-1": 1193}, "measured": ["Measured on InPO4 (orthorhombic, Cmcm): refractive index 1.618 (middle principal value).", "Measured on InPO4 (orthorhombic, Cmcm): refractive index 1.623 (greatest principal value).", "Measured on InPO4 (orthorhombic, Cmcm): refractive index 1.608 (least principal value)."], "ground_state": {"method": "r²SCAN", "program": "dft", "energy_above_hull_meV_per_atom": 6, "magnetic_order": "none"}, "notes_on_the_results": {"notes": ["Of the 5.86 that the ions add to the mean permittivity, 1.13 comes from the vibration at 141 cm⁻¹ (kinetic energy 49% O and 48% In), 0.65 from that at 172 cm⁻¹ (59% In, 29% O and 13% P) and 0.64 from that at 130 cm⁻¹ (57% In and 39% O). The lowest vibration that adds 0.1 or more is at 68 cm⁻¹ (95% In), and adds 0.30. The polar vibrations' mean frequency, weighted by what each adds and taken over inverse squares, is 157 cm⁻¹. That leaves out those under 68 cm⁻¹, which together add only 0.06.", "The lowest optical vibration's kinetic energy is 51% In, 36% O and 13% P, and the highest one's 59% O and 41% P.", "The structure's symmetry forbids piezoelectricity.", "The remaining notes are on the crystal's structure and ground state.", "The crystal lies 6 meV per atom above another structure of this formula, a measured one (COD 2310636) in space group Cmcm."]}, "run_times": {"this_property": ["r²SCAN DFPT Γ-point phonons, permittivity and Born charges with their ground state (24 atoms, 36 k-points, further k-points of its own for the field's response): 60 s on 16 vCPUs (AMD EPYC)."]}}